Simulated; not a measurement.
{"material": "amorphous Ge₁₇Te₆₄Se₁₉", "nominal_atomic_percent": {"Ge": 17.0, "Se": 19.0, "Te": 64.0}, "how_its_cells_were_made": "A learned potential (a NEP) cooled 6 melts of about 100 atoms (starting temperature 1200 K) at 0.7 K/ps, under 0.3 GPa, and another, PET-MAD, annealed them. VASP, in r²SCAN+rVV10 without spin, then relaxed each glass's atoms and volume at 0 K. The melts were cooled under a load, which was chosen to bring six trial glasses near their measured densities. So fast a quench leaves more disorder than a real glass has, and the composition may really crystallise or unmix.", "cell": "Number 1 of 6. One cell's values scatter about the glass's.", "atoms_in_the_cell": {"Ge": 17, "Se": 19, "Te": 64}, "structure": {"method": "A learned potential's quench, last relaxed in r²SCAN+rVV10 by our DFT code.", "cubic_cell_side_angstrom": 15.182, "positions_angstrom": {"Ge": [[12.78, 15.15, 13.12], [14.11, 8.74, 0.07], [3.92, 9.51, 12.4], [13.67, 14.22, 9.73], [14.58, 5.31, 9.27], [11.77, 11.97, 8.75], [14.42, 6.45, 12.24], [2.44, 8.97, 0.4], [9.18, 14.43, 10.96], [1.21, 1.67, 9.73], [1.22, 0.9, 13.39], [2.83, 0.7, 1.41], [5.66, 2.27, 2.67], [3.08, 5.33, 8.42], [9.25, 4.82, 9.18], [3.67, 13.45, 14.12], [7.73, 2.61, 11.38]], "Se": [[0.57, 10.42, 0.29], [12.53, 13.97, 7.66], [2.57, 1.09, 3.69], [3.39, 0.27, 12.77], [12.81, 5.28, 10.89], [12.3, 9.52, 1.45], [13.25, 12.04, 10.64], [7.17, 4.5, 8.09], [12.47, 0.7, 10.86], [0.82, 14.52, 9.47], [1.09, 6.28, 10.66], [5.0, 1.32, 0.61], [9.21, 4.44, 11.54], [1.28, 2.12, 0.26], [13.63, 8.59, 12.91], [0.58, 2.59, 11.85], [14.93, 14.22, 13.53], [2.34, 13.6, 0.93], [12.1, 9.91, 7.61]], "Te": [[4.45, 12.86, 8.37], [9.08, 14.07, 6.36], [9.24, 12.16, 9.19], [8.23, 1.04, 13.4], [12.53, 2.38, 14.07], [2.92, 12.3, 4.34], [10.3, 6.31, 2.18], [0.09, 5.03, 14.23], [13.8, 1.35, 2.29], [6.23, 9.23, 13.62], [14.69, 6.49, 1.39], [5.43, 7.54, 6.06], [8.49, 8.47, 7.82], [3.79, 9.0, 9.83], [2.76, 11.26, 6.85], [7.83, 11.63, 5.67], [14.93, 3.03, 8.06], [0.04, 2.84, 4.14], [6.79, 12.1, 12.48], [6.22, 13.43, 14.76], [4.11, 4.33, 3.11], [12.8, 4.26, 4.77], [9.86, 9.91, 11.72], [3.72, 3.26, 6.88], [0.37, 9.92, 4.11], [6.44, 14.44, 10.8], [5.76, 0.59, 4.64], [2.68, 7.07, 6.38], [6.4, 5.02, 13.94], [8.41, 10.39, 1.6], [14.4, 9.23, 8.61], [10.46, 2.79, 8.11], [10.03, 13.38, 0.82], [8.32, 1.2, 9.11], [8.56, 0.75, 4.39], [4.45, 10.5, 0.61], [9.32, 8.59, 5.16], [3.79, 1.67, 9.11], [5.93, 10.67, 9.17], [9.57, 5.82, 5.14], [5.3, 3.58, 11.79], [14.1, 11.99, 5.27], [12.0, 3.9, 2.1], [2.25, 7.42, 2.52], [13.28, 8.41, 3.62], [10.55, 7.05, 8.95], [11.99, 0.05, 4.01], [10.25, 9.11, 14.36], [7.18, 7.82, 2.18], [7.71, 8.26, 11.26], [9.93, 2.46, 15.08], [14.44, 6.92, 7.16], [11.34, 12.99, 13.61], [2.58, 7.49, 13.43], [5.6, 6.35, 9.02], [6.95, 12.2, 3.15], [10.32, 6.34, 14.47], [6.8, 5.16, 4.42], [2.82, 11.87, 12.26], [0.73, 14.02, 4.37], [12.04, 12.75, 2.88], [7.96, 3.45, 2.4], [4.86, 8.79, 3.46], [4.24, 5.49, 0.37]]}}, "density": {"method": "The volume that VASP's r²SCAN+rVV10 gave after the learned potential's quench.", "known_error": "It was about 4% under the measured density in 32 chalcogenide glasses and films.", "g_per_cm3": 5.17}, "thermal_conductivity": {"method": "Calculated by the harmonic theory of Allen and Feldman, in r²SCAN+rVV10 without spin, by our plane-wave PAW DFT code. That relaxed the cell's atoms again at its volume, to 0.003 eV/Å, and found its force constants by perturbation theory, at 300 eV and Γ. They were interpolated to 4×4×4 wavevectors. The long-ranged forces of the Born charges are left out in this cell, where the filled and empty levels at that k-point, which may be a defect's, lie within 0.5 eV, and the levels there are smeared by 0.05 eV. A mode's diffusivity sums its couplings to the others by the heat flux, and we gave that sum's delta function a Gaussian's standard deviation of 0.28 meV, which is four spacings of the lower half of the modes. The modes have Bose–Einstein statistics, and the structure is frozen at every temperature. Anharmonicity, the long free paths of sound waves, any electrons' heat and a film's interfaces are left out.", "known_error": "It usually reads low, and it failed its check on changes. For about 35 chalcogenide glasses and films at room temperature, it gave a median of about 0.75 of the measured value, and 0.6 to 1.15 for eight in ten. Most bulk selenides read about 0.7, as did Ge₂Sb₂Te₅, the best-measured film, while one laboratory's films and two Te-rich glasses mostly read high. It followed the changes among bulk Ge–Ga–Se glasses, but among like tellurides it did worse than assuming none. Other temperatures are unchecked, and many such glasses soften or crystallise below 600 K.", "at_300_k_w_per_m_k": 0.116, "along_x_y_and_z_at_300_k_w_per_m_k": [0.114, 0.123, 0.112], "by_temperature_w_per_m_k": {"100 K": 0.111, "150 K": 0.114, "200 K": 0.116, "250 K": 0.116, "300 K": 0.116, "400 K": 0.117, "500 K": 0.117, "600 K": 0.117}}, "run_times": ["r²SCAN+rVV10 relaxation, perturbation theory and Allen–Feldman sums in our DFT code (100 atoms): 3,041 s on 16 vCPUs (AMD EPYC)."]}